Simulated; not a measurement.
{"formula": "La2Mg4NiCu", "space_group": "Amm2", "property": "electric field gradients and quadrupole couplings", "method": {"name": "r²SCAN", "program": "our DFT code", "known_error": "In our tests on 74 crystals, 83 quadrupole couplings of various elements lay typically 10% from the measured ones, and within 25% four times in five, though small ones can be far off."}, "notes": ["The gradients are for atoms at rest. Vzz is the tensor's principal value of largest size. A coupling is the size of eQVzz/h, for the isotope's tabulated quadrupole moment Q (Stone, IAEA, INDC(NDS)-0833, 2021). A site's number counts its element's sites in the structure's order.", "The gradient at Ni is less sure than the known error says. In our repeats of gradients over 0.3 × 10²¹ V/m² that passed our other checks, our DFT code's and VASP's sizes differed by over a quarter at 17 of 48 sites of Ni and 12 of 44 of Ir, against 4% of all others."], "caution": "Some of these results are doubtful; see the notes after them.", "structure": {"cell": {"a": 8.126, "b": 4.45, "c": 10.114}, "sites": [["La", "2a", 0, 0, 0], ["La", "2b", 0.5, 0, 0.1042], ["Mg", "4c", 0.1909, 0, 0.7071], ["Mg", "4c", 0.3005, 0, 0.3933], ["Ni", "2a", 0, 0, 0.265], ["Cu", "2b", 0.5, 0, 0.8185]], "relaxed_in": "r²SCAN", "starting_structure": "a calculated one from the Open Quantum Materials Database"}, "values": {"sites": {"La1": {"Vzz_1e21_V_per_m2": -5.76, "asymmetry": 0.28, "isotope": "139La", "quadrupole_coupling_size_MHz": 28.7, "highest_NQR_line_MHz": 6.1}, "La2": {"Vzz_1e21_V_per_m2": -6.42, "asymmetry": 0.13, "isotope": "139La", "quadrupole_coupling_size_MHz": 32.0, "highest_NQR_line_MHz": 6.84}, "Mg1": {"Vzz_1e21_V_per_m2": 0.73, "asymmetry": 0.46, "isotope": "25Mg", "quadrupole_coupling_size_MHz": 3.51, "highest_NQR_line_MHz": 1.01}, "Mg2": {"Vzz_1e21_V_per_m2": -0.64, "asymmetry": 0.38, "isotope": "25Mg", "quadrupole_coupling_size_MHz": 3.08, "highest_NQR_line_MHz": 0.898}, "Ni": {"Vzz_1e21_V_per_m2": 7.9, "asymmetry": 0.0, "isotope": "61Ni", "quadrupole_coupling_size_MHz": 30.9, "highest_NQR_line_MHz": 15.5}, "Cu": {"Vzz_1e21_V_per_m2": 6.62, "asymmetry": 0.16, "Vzz_axis": "along c (towards a neighbouring La)", "isotope": "63Cu", "quadrupole_coupling_size_MHz": 35.2, "highest_NQR_line_MHz": 17.7}}}, "ground_state": {"method": "r²SCAN", "program": "our DFT code", "energy_above_hull_meV_per_atom": 0, "magnetic_order": "none"}, "notes_on_the_results": {"notes": ["By Löwdin's projections, Cu's d orbitals hold 9.77 electrons, and dxy + dx²−y² − (dxz + dyz)/2 − dz² is +0.03, with z along the axis of Vzz. These counts move charge from anions to cations, so they compare only between sites with like neighbours, and to about 0.03 electron. A positive imbalance makes Vzz more positive, but uneven p orbitals, which aren't counted, often outweigh it.", "At La1, La2, Mg1, Mg2 and Ni, a coarser mesh of k-points may change the gradient by up to a quarter, or by 0.04 × 10²¹ V/m² where it is small."]}, "run_times": {"this_property": ["Our DFT code, r²SCAN single point with electric field gradients, 2 runs (8 atoms): 22 s (1,024 k-points) and 36 s (2,160 k-points) on 16 vCPUs (AMD EPYC).", "Our DFT code, r²SCAN single point (8 atoms, 480 k-points): 52 s on 4 vCPUs (AMD EPYC).", "Together these used 19 vCPU-minutes."]}}